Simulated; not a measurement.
{"formula": "V2C", "space_group": "Pbcn", "property": "sound speeds, the Debye temperature, and rough estimates of the thermal conductivity", "method": {"name": "Christoffel's equation for sound, starting from the crystal as relaxed in BLYP", "program": "dft", "run_in": "BLYP", "by_quantity": ["Debye temperature, longitudinal speed of sound, transverse speed of sound: BLYP, from the elastic constants"], "in_general": "The elastic constants, from strained cells in the ground state's own method, give the speeds and the Debye temperature. Cahill's model gives the conductivity of a glass, and Slack's formula a rough one for the crystal, with no scattering calculated and the anharmonicity guessed from Poisson's ratio. In our test on 51 measured crystals, with r²SCAN's elastic constants, Slack's was typically off by a factor of 2.6, either way. The ground state's own program gives the stresses. Our own scripts fit the elastic constants to them, and apply the published formulas."}, "structure": {"cell": {"a": 4.571, "b": 5.817, "c": 5.091}, "sites": [["V", "8d", 0.2436, 0.116, 0.0761], ["C", "4c", 0, 0.3726, 0.25]], "relaxed_in": "BLYP", "starting_structure": "a measured one from the Crystallography Open Database"}, "values": {"longitudinal_sound_speed_of_a_polycrystal_in_km/s": 8.06, "shear_sound_speed_of_a_polycrystal_in_km/s": 4.33, "Debye_mean_of_the_sound_speeds_in_km/s": 4.83, "highest_sound_speed_in_any_direction_in_km/s": 8.24, "lowest_sound_speed_in_any_direction_in_km/s": 3.91, "acoustic_impedance_of_a_polycrystal_in_MRayl": 45.0, "Debye_temperature_from_the_elastic_constants_in_K": 641, "least_lattice_thermal_conductivity_at_300_K_by_Cahill's_model_in_W/(m_K)": 1.39, "lattice_thermal_conductivity_at_300_K_by_Slack's_formula_in_W/(m_K)": null}, "notes_on_the_results": {"notes": ["Sound, from the elastic constants by the DFT code's BLYP: in a polycrystal 8.06 km/s lengthwise and 4.33 in shear, from a bulk modulus of 224 GPa, a shear modulus of 105 GPa and a density of 5.59 g/cm³. Its acoustic impedance is 45.0 MRayl.", "The three waves' speeds in km/s are 8.09, 4.55 and 4.47 along a; 7.78, 4.55 and 4.26 along b; 8.16, 4.47 and 4.26 along c. Over all directions they range from 3.91 to 8.24.", "Debye temperature: 641 K, from a mean speed of 4.83 km/s, which is over the single crystal's directions and weights the slowest waves most.", "Cahill's model gives 1.39 W/(m K) at 300 K for the conductivity that its lattice would have as a glass, which is roughly the least that it could have.", "In BLYP it is a metal, whose electrons carry and scatter heat, so Slack's estimate is left out."]}, "run_times": {"this_calculation": ["BLYP relaxation in a fixed cell for the elastic constants, 6 runs (12 atoms, 2,340 k-points, 5 steps): 56 s to 3.0 min each on 16 vCPUs, summing to 11 min."]}}